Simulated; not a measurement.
{"formula": "CuMg2Co3O8", "space_group": "R3m", "property": "band gap", "method": {"name": "HSE06, without phonons or spin–orbit coupling", "program": "dft", "known_error": "In our tests on nine magnetic oxides of copper, HSE06's gap was always wider than the measured one, by 1.4 eV on average."}, "notes": ["The least direct gap is taken within one spin.", "If this gap lies between the filled and the empty d levels of Co, HSE06 may overstate it, since in pyrite it sets such levels over 1 eV farther apart than GW does (Zhang and Jiang, 2021, Front. Chem. 9, 747972).", "Coordinates of k are in the reciprocal axes of the conventional cell.", "The remaining notes are on the crystal's structure and ground state.", "r²SCAN binds monovalent Cu in oxides too weakly against divalent Cu and the metal, by about 0.1 eV for each Cu atom in our test against measurement. So it makes Cu₂O unstable against CuO and Cu, though the real one is stable.", "r²SCAN+U can choose the wrong magnetic order, or give one to a crystal that really has none."], "caution": "The crystal's structure or ground state is in some doubt; see the notes after the results.", "structure": {"cell": {"a": 5.697, "c": 14.33}, "sites": [["Cu", "3a", 0, 0, 0], ["Mg", "3a", 0, 0, 0.2413], ["Mg", "3a", 0, 0, 0.6162], ["Co", "9b", 0.166, 0.834, 0.4524], ["O", "3a", 0, 0, 0.3813], ["O", "3a", 0, 0, 0.8568], ["O", "9b", 0.1536, 0.8464, 0.7123], ["O", "9b", 0.1808, 0.8192, 0.1911]], "relaxed_in": "r²SCAN+U (U = 2.3 eV on Co)", "starting_structure": "a calculated one from the Alexandria database"}, "values": {"band_gap_eV": 1.13, "gap_type": "indirect", "valence_top_at": "zone-boundary point k = (0, 0, 1.5)", "conduction_bottom_at": "zone-boundary point k = (0.5, 0, 0.5)", "least_direct_gap_eV": 1.38, "least_direct_gap_at": "zone-boundary point k = (0.5, 0, 0.5)", "sizes_of_the_largest_moments_within_atomic_spheres_μB": {"Cu": 0.85, "O": 0.24}}, "ground_state": {"method": "r²SCAN+U", "program": "dft", "energy_above_hull_meV_per_atom": 58, "band_gap_eV": 0.35, "magnetic_order": "ferromagnetic"}, "notes_on_the_results": {"notes": ["Both edges belong to the minority spin.", "The remaining notes are on the crystal's structure and ground state.", "One compound that might be among its lowest competing phases, Cu₅Co₁₉O₃₂ (structure by analogy, space group R3m, with 56 atoms in its primitive cell), went uncalculated, so the energy above the hull may be too low."]}, "run_times": {"this_property": ["HSE06 single point with band energies (14 atoms, 4×4×4 k-mesh, bands at 3 k-points, spin-polarised): 69 s on 16 vCPUs (AMD EPYC)."]}}